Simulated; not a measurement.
{"formula": "Sr2IrZn", "space_group": "Amm2", "property": "Bader charges", "method": {"name": "r²SCAN, with Bader's analysis of the density", "program": "our DFT code", "known_error": "In our tests on over 100 crystals, our DFT code's and VASP's mean charges of an element differed by 0.01 e in the median, and by about 0.3 e at most, in perchlorates, where our DFT code's match a calculation with all the electrons."}, "notes": ["A Bader charge is not an oxidation state: in a salt it's usually smaller, and in an alloy it also counts how the atoms share the space.", "Our own script averages the atoms' charges, and gives any maximum of the density on a bond between two like atoms of a non-metal or metalloid to those atoms.", "Electrons between the atoms, as in an electride, count as an atom's unless the density has a maximum there.", "The values leave out spin–orbit coupling."], "caution": "The crystal's structure or ground state is in some doubt; see the notes after the results.", "values": {"mean_charges_e": {"Sr": 1.27, "Ir": -1.93, "Zn": -0.62}, "mean_basin_volumes_Å3": {"Sr": 22.0, "Ir": 39.6, "Zn": 27.7}}, "structure": {"cell": {"a": 4.397, "b": 4.55, "c": 11.13}, "sites": [["Sr", "2a", 0, 0, 0], ["Sr", "2b", 0.5, 0, 0.2827], ["Ir", "2a", 0, 0, 0.6934], ["Zn", "2b", 0.5, 0, 0.5902]], "relaxed_in": "r²SCAN", "starting_structure": "a calculated one from the Alexandria database"}, "ground_state": {"method": "r²SCAN", "program": "our DFT code", "energy_above_hull_meV_per_atom": 51, "magnetic_order": "none"}, "notes_on_the_results": {"notes": ["The remaining notes are on the crystal's structure and ground state.", "The crystal lies 51 meV per atom above another structure of this formula, one from OQMD in space group R3m."]}, "run_times": {"this_property": ["Our DFT code, r²SCAN single point with Bader charges (4 atoms, 1,944 k-points): 37 s on 4 vCPUs (AMD EPYC)."]}}